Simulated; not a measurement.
{"film": "amorphous In–Zn oxide (In:Zn = 1:3)", "defect": "one added H", "series": "Added H atoms in amorphous In–Zn oxide (In:Zn = 1:3), from site to site", "method": "Plane-wave PAW DFT in our DFT code, at the one k-point (¼, ¼, ¼) and at the film's own fixed lattice. r²SCAN found the structures, with the middle of a smooth cutoff at 330 eV in the searches and then at 540 eV. HSE06, DD-PBE0 and HISS are single points at those structures, at 510 eV. DD-PBE0 has 1/ε∞ = 0.252 of exact exchange, by the film's calculated ε∞, and HISS is a double range-separated hybrid. An even number of electrons was relaxed without spin, and then tested for a lower magnetic state in r²SCAN, but in the hybrids only at saddles with a narrow gap. \"HSE06, relaxed\" is no single point, but has each structure converged again in HSE06. At each charge DFT relaxed starting structures about the site, and for a full shell that stayed there a learned potential proposed more. The lowest form at the site was taken, which needn't be the lowest in the cell. Where hops were searched, it then settled, step by step, into any lower minimum that it reaches with its electrons kept, either over less than 0.2 eV or, if that minimum is no hop away, by a way no higher than its lowest hop. Values are for the settled form unless they say otherwise. H was searched throughout one sphere, of radius 3.5 Å about an O, so its forms lie at different places. At +1 it's a hydroxyl. At −1 it was searched as H⁻ on metal, and separately as a hydroxyl beside two electrons that metals trap within 4.2 Å of the H, and a level takes the lower of those in each method unless it says otherwise. That second search mostly began by drawing two metals together as the O between them made way. It had no learned potential, hops or settling, so how fast its form arises is unknown, and charge 0 wasn't started from it. A formation energy has the Fermi level at the conduction edge, counts O from ½O₂ and H from ½H₂ at rest, and has Kumagai and Oba's correction for a charge's images. A level (q/q′) is the Fermi level at which those charges tie. Levels are counted from the same method's conduction edge in the perfect cell, with its atoms at rest, so a negative one is in the gap and a positive one in the band. That edge is at Γ, from a 2×2×2 mesh. Electrons that spread over more than a quarter of the atoms are the band's, and give no value. Atoms' shares and charges, lengths and harmonic wavenumbers are r²SCAN's. A free energy adds the ideal gas and three modes for each atom that comes or goes, and no other change in the film's vibrations or edges. To see whether the glass itself had relaxed, each full shell's form was undone, with any missing O put back in the best of up to 25 holes. A form one hop away wasn't, and may include such a gain. It's the end of one of the lowest few hops, and others may end lower. In, Ga and Zn count as bonded to O within 2.65, 2.35 and 2.5 Å, and to H within 2.45, 2.2 and 2.25. A bond to O is broken or made if it passes that by 0.15 Å on both sides. Coordinates are in Å from the O, the vacant site, the H or the middle of two H.", "film's_making": "The film is modelled by 7 cubic, periodic and stoichiometric cells of 153 atoms, with no surface and no hydrogen of their own. A learned potential cooled each from a melt, at 30 K/ps from 1,900 to 700 K, at no pressure. Most compositions were cooled more slowly, but those like this one then tend to crystallise. 3 more of this film's cells were dropped for beginning to crystallise. r²SCAN relaxed the cells to zero pressure, though a cube keeps a shear stress of about 1 GPa, and aged them: it put a vacancy (neutral, and +2) or a proton at each O, or a hydride beside each metal atom, relaxed, undid that and relaxed again, and kept any form that was over 0.04 eV lower with no O–O or metal–metal bond. A wider search can still find lower ones. A sputtered or ALD film isn't made so, and its structure may differ.", "known_errors": "At 34 sites r²SCAN's search was repeated with twice the effort and another seed. Of their 60 forms, 49 kept their energy within 0.05 eV. Seven came out lower, by up to 0.4 eV (about 30% of r²SCAN's gap), and four higher, by up to 0.75. Forms in five compositions were relaxed again in cells eight times as large, in r²SCAN at the lower cutoff and with no new search. Some bare vacancies then gave their electrons to the band, and fell by 0.4 to 1.5 eV (30% of r²SCAN's gap or more), so the small cell can hold forms that a film wouldn't. They were all three neutral ones whose filled level lay within 0.3 eV of the conduction edge, three of 13 from there to 0.7, and seven of nine at +1 within 0.6, but none of 13 deeper forms. With electrons kept at the defect, 39 levels moved by 0.05 eV (root mean square; 4% of that gap), and 81 formation energies by 0.06, but 20 others, in which more than five atoms move over 0.5 Å, by 0.18 (15%). At the same structures, 16 r²SCAN levels differed in VASP by 0.04 eV, and 40 formation energies by 0.07 (root mean squares; 3 and 5% of the gap). From each method's conduction edge, 29 levels lay on average 0.57 eV higher in r²SCAN than in the RPA with G₀W₀'s edge, and 0.40 higher in HSE06 (19 and 14% of G₀W₀'s gap). DD-PBE0's and HISS's differed from the RPA's by 2 and 5% of it (root mean squares), though their gaps are 17% wider. Those tests were made before the hydroxyl was searched at −1. With about twice the starts its energy stayed within 0.05 eV at 17 of 24 sites, fell at six, by up to 0.3 eV (about 25% of r²SCAN's gap), and rose at one, by 0.4. A site then also starts from the whole cell's other minima, which lowered about one in eight, by a median of 0.3 eV and up to 1.2. Others may be missed by as much. In cells eight times as large, 20 forms with two electrons trapped beside one H were relaxed again too. Five of the nine whose filled level lay over r²SCAN's conduction edge or within 0.3 eV of it gave them to the band, but none of 11 deeper ones. With their electrons kept, their levels moved by 0.05 eV (root mean square; 3% of r²SCAN's gap). With the hydroxyl, 13 r²SCAN levels differed in VASP by 0.02 eV (2% of the gap), and 11 lay on average 0.57 eV over the RPA's, HSE06's 0.36 over, DD-PBE0's 0.04 under and HISS's 0.06 over (19, 12, 1 and 2% of G₀W₀'s gap). The correction for images puts its whole charge at the H, which by a model of two point charges lowers its level by about 0.02 eV.", "lab_check": "We found no measured thermodynamic level or formation energy of this defect in an amorphous film, so those and their trends with composition are unchecked. r²SCAN and HSE06 make H a shallow donor in crystalline ZnO, In₂O₃ and β-Ga₂O₃, as H or muonium is observed to be, while DD-PBE0 and HISS put its (+1/−1) level 0.3 eV under β-Ga₂O₃'s conduction edge. In dense amorphous InGaZnO₄ each method makes the lowest H⁺ stabler than the lowest H⁻ up to the conduction edge, in all eight cells, and in HSE06 no neutral atom was stable at any of 58 sites, as measured carriers and muons imply. A hydroxyl beside two trapped electrons, which was searched after that check, is stabler than the cell's lowest H⁺ at the edge in one of them in DD-PBE0 and HISS, and in none in r²SCAN or HSE06. With no bar set, H⁻'s filled level there (at the 50 or so sites where it stood out from the valence band) was on average 27% shallower in HSE06 than a measured state that grows with H but may be OH's, and 3 to 6% deeper in HISS and DD-PBE0. Five of hydrogen's harmonic wavenumbers in crystalline ZnO and In₂O₃ were 5.3% from measured ones in r²SCAN (root mean square, with the stretches' anharmonicity taken out), which just misses our bar of 5%. HSE06's gap of amorphous InGaZnO₄ is 21% under measured ones, and DD-PBE0's and HISS's are 8 to 9% over.", "cell": {"atoms": "In18 Zn54 O81", "side_Å": 12.42, "film's_density_g/cm³": 6.03}, "site": "cell 7, site 93, an O that was chosen at random, apart from its cell's others", "cell's_gap_eV": {"r²SCAN": 0.84, "HSE06": 1.93, "DD-PBE0": 2.64, "HISS": 2.81, "HSE06, relaxed": 1.99}, "calculated_static_permittivity_in_the_correction": 13.3, "charges": [{"charge": "+1", "starting_structures": "54, of which 18 went to another place or bonding", "hydrogen_is": "a hydroxyl", "hydrogen": [{"nearest_O_Å": 1.006, "next_O_Å": 1.64, "between_those_O_Å": 2.61, "nearest_O's_metals": "Zn at 2.03 Å (4 O), Zn at 2.07 Å (4 O), In at 2.32 Å (6 O)", "Bader_charge_e": 0.61}], "from_the_chosen_site_Å": 1.62, "film's_change": {"furthest_move": "Zn by 0.70 Å", "move_over_0.5_Å": "2 Zn and 2 O", "bonds_broken": "3 Zn–O", "bonds_made": "1 In–O and 2 Zn–O"}, "atoms_within_3.5_Å_xyz": "H 0.00 0.00 0.00; O -0.01 -0.54 0.85; O -0.47 0.74 -1.39; Zn -2.04 -0.48 0.74; Zn 0.21 0.88 2.33; In 1.53 0.44 -2.13; O 2.22 1.47 -0.49; O 1.53 -1.65 -1.60; In 1.11 -2.51 0.33; Zn -1.67 -0.62 -2.16; Zn 0.90 2.76 0.07; Zn 2.86 0.44 0.99; O -2.80 1.28 0.23; O -2.42 -1.82 -0.72; O -0.30 2.64 1.64; In -1.78 2.36 -1.81; O 2.06 0.46 2.79", "H's_wavenumbers_cm⁻¹": [2934, 1145, 1039], "formation_energy_eV": {"r²SCAN": -1.08, "HSE06": -0.95, "DD-PBE0": -0.65, "HISS": -0.73, "HSE06, relaxed": -0.92}, "of_which_the_images'_correction_in_r²SCAN_eV": 0.11, "to_add_for_a_free_energy_eV": {"for its H, against 0.05 bar of H₂": {"100 °C": 0.44}}}, {"charge": "0", "searched_without": "any start from the hydroxyl beside trapped electrons, which with one electron may be a form too, and the lowest", "starting_structures": "2, of which 1 trapped their charge elsewhere in the film and 1 gave electrons to the conduction band", "no_form": "r²SCAN found none here, and the hybrids weren't tried."}, {"charge": "−1", "searched_as": "H⁻ on metal", "starting_structures": "45, of which 6 went to another place or bonding and 9 gave electrons to the conduction band", "hydrogen_is": "H on metal", "hydrogen": [{"nearest_O_Å": 2.545, "its_metals": "Zn at 1.58 Å (3 O), In at 1.95 Å (5 O)", "Bader_charge_e": -0.44}], "from_the_chosen_site_Å": 2.97, "film's_change": {"furthest_move": "O by 2.01 Å", "move_over_0.5_Å": "2 O", "bonds_broken": "1 Zn–O", "bonds_made": "1 In–O and 1 Zn–O"}, "atoms_within_3.5_Å_xyz": "H 0.00 0.00 0.00; Zn 0.79 -0.52 1.27; In -0.61 -0.23 -1.83; Zn -1.53 1.86 0.08; O -0.48 1.93 -1.59; O -2.64 -0.07 -1.09; O 0.03 2.61 1.20; O -0.62 -2.46 -1.36; O 2.74 -0.11 1.14; O 1.41 -0.99 -2.50; O -0.04 -0.47 3.02; O 0.85 -2.54 1.50; Zn -1.87 -0.09 2.47; O -2.13 -1.77 1.43; Zn 0.70 3.28 -0.47; Zn 3.15 1.30 -0.31; O -2.46 1.66 1.79", "H's_wavenumbers_cm⁻¹": [1843, 678, 427], "formation_energy_eV": {"r²SCAN": 1.4, "HSE06": 1.3, "DD-PBE0": 0.98, "HISS": 0.94, "HSE06, relaxed": 1.27}, "of_which_the_images'_correction_in_r²SCAN_eV": 0.09, "to_add_for_a_free_energy_eV": {"for its H, against 0.05 bar of H₂": {"100 °C": 0.29}}}, {"charge": "−1", "searched_as": "a hydroxyl beside two trapped electrons", "starting_structures": "97, of which 66 gave electrons to the conduction band, 11 went to another place or bonding and 11 trapped their charge elsewhere in the film. The structure given was relaxed from a minimum of another search in this cell", "hydrogen_is": "a hydroxyl", "hydrogen": [{"nearest_O_Å": 0.965, "next_O_Å": 2.13, "between_those_O_Å": 2.77, "nearest_O's_metals": "In at 2.17 Å (5 O), In at 2.29 Å (6 O), In at 2.36 Å (6 O)", "Bader_charge_e": 0.54}], "trapped_electrons": {"of_the_highest_filled_level": "In with 4 O has 11% (and gains 0.44 e), Zn with 4 O has 9% (and gains 0.25 e), Zn with 3 O has 8% (and gains 0.23 e)", "closest_of_those_metals": "Zn–Zn at 2.82 Å, against 3.26 in the perfect film"}, "from_the_chosen_site_Å": 2.93, "film's_change": {"furthest_move": "O by 2.32 Å", "move_over_0.5_Å": "3 O", "bonds_broken": "1 In–O and 3 Zn–O", "bonds_made": "1 In–O and 2 Zn–O"}, "atoms_within_3.5_Å_xyz": "H 0.00 0.00 0.00; O 0.08 -0.90 -0.33; O -1.77 1.16 -0.24; O 1.51 1.49 -0.51; In -0.09 2.41 0.47; In 1.41 0.03 -2.05; In -1.86 -0.84 -1.54; In 0.71 -2.22 1.28; O -0.52 0.32 -2.68; In -2.33 -0.04 1.57; O -0.86 1.42 2.30; O -1.22 -1.82 2.08; O 1.64 -1.09 2.75; Zn 0.40 0.22 3.40; O -3.12 -1.53 0.07", "H's_wavenumbers_cm⁻¹": [3730, 866, 600], "trapped_electrons'_Kohn–Sham_level_eV": {"r²SCAN": 0.42, "HSE06": 0.06, "DD-PBE0": -0.56, "HISS": -0.19, "HSE06, relaxed": -0.25}, "formation_energy_eV": {"r²SCAN": 1.64, "HSE06": 1.47, "DD-PBE0": 1.19, "HISS": 1.37, "HSE06, relaxed": 1.42}, "of_which_the_images'_correction_in_r²SCAN_eV": 0.06, "to_add_for_a_free_energy_eV": {"for its H, against 0.05 bar of H₂": {"100 °C": 0.44}}, "relaxed_at_+1,_in_r²SCAN_at_the_lower_cutoff": {"over_the_form_given_at_+1_eV": 1.42, "film's_furthest_atom_from_its_first_place_Å": 2.38}}], "level_(+1/−1)_from_the_conduction_edge_eV": {"r²SCAN": 1.24, "HSE06": 1.13, "DD-PBE0": 0.82, "HISS": 0.84, "HSE06, relaxed": 1.1}, "that_level_with_each_form_at_−1_eV": {"searched as H⁻ on metal": {"r²SCAN": 1.24, "HSE06": 1.13, "DD-PBE0": 0.82, "HISS": 0.84, "HSE06, relaxed": 1.1}, "searched as a hydroxyl beside two trapped electrons": {"r²SCAN": 1.36, "HSE06": 1.21, "DD-PBE0": 0.92, "HISS": 1.05, "HSE06, relaxed": 1.17}}, "stable_charge_at_the_conduction_edge,_before_any_hop": {"r²SCAN": "+1", "HSE06": "+1", "DD-PBE0": "+1", "HISS": "+1", "HSE06, relaxed": "+1"}, "those_methods_agree_on_it": true, "notes": ["At charge +1, it settled further once its search was pooled with another in this cell.", "In the second form at −1, in r²SCAN, HSE06, HISS and relaxed HSE06, the highest filled level lies over the conduction edge or within 0.3 eV of it, so in a larger cell the band may take its electrons.", "In the second form at −1, a start whose charge was trapped further off, and so doesn't count as this defect's, lay 0.3 eV lower in the search.", "In the second form at −1, the film doesn't go back once the defect is undone, but in r²SCAN stays 1.49 eV over where it began."], "note_on_the_runs": "A run of rough relaxations has up to four, with the time of all and the steps of the longest.", "run_times": ["rough r²SCAN relaxations of a search, in our DFT code, 30 runs (153 to 154 atoms): 62 to 766 s each on 8 vCPUs (AMD EPYC, Intel Xeon).", "relaxations with a learned potential, and not DFT, 2 runs (154 atoms): 6 to 9 s each on one shared H100.", "rough r²SCAN relaxations of a search, in our DFT code, 28 runs (153 to 154 atoms): 63 to 2,066 s each on 4 vCPUs (AMD EPYC, Intel Xeon).", "r²SCAN relaxation and single point, in our DFT code, 5 runs (153 to 154 atoms): 174 to 305 s each on 8 vCPUs (AMD EPYC, AMD EPYC 9755).", "single points in HSE06, DD-PBE0, HISS, with the search for lower states, in our DFT code, 2 runs (154 atoms): 45 to 53 s each on one H100.", "HSE06 relaxation and single point, in our DFT code, 2 runs (154 atoms): 19 to 46 s each on one H100.", "r²SCAN force constants by finite differences, in our DFT code, 3 runs (154 atoms): 271 to 513 s each on 8 vCPUs (AMD EPYC, Intel Xeon).", "single points in HSE06, DD-PBE0, HISS, with the search for lower states, in our DFT code, 2 runs (153 to 154 atoms): 38 to 45 s each on one H200.", "HSE06 relaxation and single point, in our DFT code, 2 runs (153 to 154 atoms): 23 to 32 s each on one H200.", "the molecule H₂ in each method, in our DFT code (2 atoms): 55 s on one H200.", "rough r²SCAN relaxations of a search, in our DFT code (153 atoms): 7 s on one H200.", "r²SCAN relaxation and single point, in our DFT code (153 atoms): 12 s on one H200.", "single points in r²SCAN, HSE06, DD-PBE0, HISS, with the search for lower states, in our DFT code (153 atoms): 113 s on one H200.", "single points in HSE06, with the search for lower states, in our DFT code (153 atoms): 38 s on one H200."]}